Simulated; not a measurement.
{"series": "Metals through monolayer 1H-WS₂ with two neighbouring S vacancies in the upper face", "what_changes": "the metal", "about": "These values are gathered from the members' own records, and the series may have further members that aren't given here. A pair of members is compared in the methods that have both. The methods disagree on it if two put it in opposite orders, each by more than any stated margin, and it's otherwise too close to tell if one is within that margin. Signs are counted likewise. A percentage is null where the mean size is within the margin. Agreement between methods doesn't show that they're right.", "quantities": [{"quantity": "the barrier for one neutral atom to pass through, from where it lands on the upper face (0 where it falls into the opening; a low one can hide a deep trap, as it leaves out the energy to get away), in eV", "methods_and_checks": ["Plane-wave PAW DFT in our DFT code, on a neutral, free-standing sheet. r²SCAN+rVV10 (in TaS₂ and NbS₂, rev-vdW-DF2) relaxed the minima and paths, which the learned potential PET-MAD-S 1.6 proposed, and the other functionals are single points at its structures. The barriers are unchecked, as we found no measured one for a metal's passage through a known opening. Against related measurements, mostly on supported sheets or bulk crystals, r²SCAN+rVV10 missed two of our marks. Taking a top under the free atom's energy plus 0.3 eV as passable, it gave 4 of 5 reported outcomes (3 of them inferred with DFT's help), but not the only one that was blocked, Au at bilayer silica. For K on graphene it gave a binding 46% (0.46 eV) stronger, and a height just over 7% lower, than those on graphite, against marks of 25% and 7%. It met our marks on 6 bond lengths in graphene's holes (1.2% off on average; 4 are EXAFS fits of N-doped carbon powders) and on adatoms' sites and magnetism (5 of 6 right, but not Co's site). The search can miss a lower path or minimum. A second one, with other random starts and twice the effort, moved 5 of 58 random cases' barriers by over 0.1 eV: one down by 0.4 eV (53%), and four up by 8 to 14%. Another learned potential led DFT to a barrier over 0.1 eV lower in 2 of 27 (by 4 to 5%), and to such a deeper minimum in 1 of 28 (by 7% of its binding). Cells about twice as large moved 10 barriers by 0.05 eV on average (1.5% of their mean, but 45% of the smallest), and their binding energies by up to 7%, though the cases that depend most on the k-mesh weren't among them. In 4 cases VASP, on the same structures, differed by up to 0.02 eV in the barrier (at most 8%) and up to 0.13 eV in the binding energy (29% of that one)."], "members": [{"member": "Li", "r²SCAN+rVV10": 5.33, "HSE06+rVV10": 5.4, "rev-vdW-DF2": 5.15, "RPBE": 5.25}, {"member": "Na", "r²SCAN+rVV10": 7.56, "HSE06+rVV10": 7.72, "rev-vdW-DF2": 7.46, "RPBE": 7.72}, {"member": "Al", "note": "In r²SCAN+rVV10 the cell's moment is 3 μB at the upper landing and 1 at the top, so the barrier assumes that the spin changes freely on the way.", "r²SCAN+rVV10": 3.25, "HSE06+rVV10": 3.32, "rev-vdW-DF2": 3.22, "RPBE": 3.36}, {"member": "K", "note": "On the way from below the atom meets a trap, out of which it has to climb about 9.9 eV in r²SCAN+rVV10, more than the barrier from that side.", "r²SCAN+rVV10": 9.78, "HSE06+rVV10": 9.57, "rev-vdW-DF2": 9.69, "RPBE": 10.26}, {"member": "Ca", "r²SCAN+rVV10": 7.11, "HSE06+rVV10": 7.21, "rev-vdW-DF2": 6.98, "RPBE": 7.33}, {"member": "Sc", "r²SCAN+rVV10": 5.25, "HSE06+rVV10": 5.36, "rev-vdW-DF2": 5.06, "RPBE": 5.4}, {"member": "Ti", "r²SCAN+rVV10": 4.01, "HSE06+rVV10": 4.08, "rev-vdW-DF2": 3.88, "RPBE": 4.19}, {"member": "V", "r²SCAN+rVV10": 3.25, "HSE06+rVV10": 3.62, "rev-vdW-DF2": 2.95, "RPBE": 3.29}, {"member": "Cr", "note": "In r²SCAN+rVV10 the cell's moment is 4 μB at the upper landing and 0 at the top, so the barrier assumes that the spin changes freely on the way.", "HSE06+rVV10": 4.5, "rev-vdW-DF2": 2.85, "RPBE": 3.36}, {"member": "Mn", "note": "In r²SCAN+rVV10 the cell's moment is 3 μB at the upper landing and 1 at the top, so the barrier assumes that the spin changes freely on the way.", "r²SCAN+rVV10": 4.11, "HSE06+rVV10": 4.92, "rev-vdW-DF2": 3.35, "RPBE": 3.83}, {"member": "Fe", "HSE06+rVV10": 4.03, "rev-vdW-DF2": 3.3, "RPBE": 3.71}, {"member": "Co", "r²SCAN+rVV10": 3.33, "HSE06+rVV10": 3.72, "rev-vdW-DF2": 3.06, "RPBE": 3.4}, {"member": "Ni", "r²SCAN+rVV10": 3.7, "HSE06+rVV10": 4.18, "rev-vdW-DF2": 3.78, "RPBE": 3.91}, {"member": "Cu", "r²SCAN+rVV10": 4.19, "HSE06+rVV10": 4.54, "rev-vdW-DF2": 4.27, "RPBE": 4.5}, {"member": "Zn", "note": "In r²SCAN+rVV10 the cell's moment is 2 μB at the upper landing and 0 at the top, so the barrier assumes that the spin changes freely on the way.", "r²SCAN+rVV10": 3.78, "HSE06+rVV10": 4.11, "rev-vdW-DF2": 3.83, "RPBE": 4.0}, {"member": "Ga", "r²SCAN+rVV10": 3.87, "HSE06+rVV10": 3.96, "rev-vdW-DF2": 4.15, "RPBE": 4.39}, {"member": "Sr", "note": "On the way from below the atom meets a trap, out of which it has to climb about 9.2 eV in r²SCAN+rVV10, more than the barrier from that side.", "r²SCAN+rVV10": 9.01, "HSE06+rVV10": 8.78, "rev-vdW-DF2": 8.98, "RPBE": 9.39}, {"member": "Y", "r²SCAN+rVV10": 5.94, "HSE06+rVV10": 5.96, "rev-vdW-DF2": 5.69, "RPBE": 6.0}, {"member": "Zr", "note": "On the way from below the atom meets a trap, out of which it has to climb about 2.8 eV in r²SCAN+rVV10, more than the barrier from that side.", "r²SCAN+rVV10": 4.92, "HSE06+rVV10": 4.94, "rev-vdW-DF2": 4.74, "RPBE": 5.03}, {"member": "Nb", "note": "On the way from below the atom meets a trap, out of which it has to climb about 2.6 eV in r²SCAN+rVV10, more than the barrier from that side.", "r²SCAN+rVV10": 4.25, "HSE06+rVV10": 4.25, "rev-vdW-DF2": 4.06, "RPBE": 4.02}, {"member": "Mo", "note": "In r²SCAN+rVV10 the cell's moment is 2 μB at the upper landing and 0 at the top, so the barrier assumes that the spin changes freely on the way.", "r²SCAN+rVV10": 4.28, "HSE06+rVV10": 4.28, "rev-vdW-DF2": 4.0, "RPBE": 4.39}, {"member": "Ru", "note": "In r²SCAN+rVV10 the cell's moment is 2 μB at the upper landing and 0 at the top, so the barrier assumes that the spin changes freely on the way.", "r²SCAN+rVV10": 3.65, "HSE06+rVV10": 3.67, "rev-vdW-DF2": 3.25, "RPBE": 3.69}, {"member": "Rh", "r²SCAN+rVV10": 3.9, "HSE06+rVV10": 3.95, "rev-vdW-DF2": 3.83, "RPBE": 4.22}, {"member": "Ag", "r²SCAN+rVV10": 6.03, "HSE06+rVV10": 6.16, "rev-vdW-DF2": 5.95, "RPBE": 6.35}, {"member": "Cd", "note": "In r²SCAN+rVV10 the cell's moment is 2 μB at the upper landing and 0 at the top, so the barrier assumes that the spin changes freely on the way.", "r²SCAN+rVV10": 5.6, "HSE06+rVV10": 5.69, "rev-vdW-DF2": 5.6, "RPBE": 5.96}, {"member": "Sn", "note": "In r²SCAN+rVV10 the cell's moment is 2 μB at the upper landing and 0 at the top, so the barrier assumes that the spin changes freely on the way.", "r²SCAN+rVV10": 5.75, "HSE06+rVV10": 5.94, "rev-vdW-DF2": 5.6, "RPBE": 5.58}, {"member": "Sb", "r²SCAN+rVV10": 7.08, "HSE06+rVV10": 7.2, "rev-vdW-DF2": 6.92, "RPBE": 6.83}, {"member": "Cs", "r²SCAN+rVV10": 13.41, "HSE06+rVV10": 12.88, "rev-vdW-DF2": 13.02, "RPBE": 13.62}, {"member": "Hf", "note": "On the way from below the atom meets a trap, out of which it has to climb about 3.1 eV in r²SCAN+rVV10, more than the barrier from that side.", "r²SCAN+rVV10": 4.6, "HSE06+rVV10": 4.69, "rev-vdW-DF2": 4.53, "RPBE": 4.82}, {"member": "Ta", "note": "On the way from below the atom meets a trap, out of which it has to climb about 3.2 eV in r²SCAN+rVV10, more than the barrier from that side. The highest hop stays outside the sheet, on one face, so the crossing itself is easier than the barrier. In r²SCAN+rVV10 the cell's moment is 1 μB at the upper landing and 3 at the top, so the barrier assumes that the spin changes freely on the way.", "r²SCAN+rVV10": 4.44, "HSE06+rVV10": 4.65, "rev-vdW-DF2": 4.56, "RPBE": 4.29}, {"member": "W", "note": "On the way from below the atom meets a trap, out of which it has to climb about 3.2 eV in r²SCAN+rVV10, more than the barrier from that side. In r²SCAN+rVV10 the opening holds the atom 3.9 eV more tightly than the perfect sheet does, so getting away costs more than passing.", "r²SCAN+rVV10": 3.36, "HSE06+rVV10": 3.27, "rev-vdW-DF2": 3.36, "RPBE": 3.52}, {"member": "Re", "note": "On the way from below the atom meets a trap, out of which it has to climb about 3.1 eV in r²SCAN+rVV10, more than the barrier from that side. In r²SCAN+rVV10 the cell's moment is 3 μB at the upper landing and 1 at the top, so the barrier assumes that the spin changes freely on the way.", "HSE06+rVV10": 3.74, "rev-vdW-DF2": 3.41, "RPBE": 3.81}, {"member": "Ir", "note": "The highest hop stays outside the sheet, on one face, so the crossing itself is easier than the barrier.", "r²SCAN+rVV10": 4.07, "HSE06+rVV10": 4.14, "rev-vdW-DF2": 3.9, "RPBE": 3.6}, {"member": "Au", "r²SCAN+rVV10": 5.71, "HSE06+rVV10": 5.75, "rev-vdW-DF2": 5.68, "RPBE": 5.96}, {"member": "Pb", "note": "In r²SCAN+rVV10 the cell's moment is 2 μB at the upper landing and 0 at the top, so the barrier assumes that the spin changes freely on the way.", "r²SCAN+rVV10": 7.08, "HSE06+rVV10": 7.04, "rev-vdW-DF2": 6.86, "RPBE": 6.99}, {"member": "Bi", "r²SCAN+rVV10": 7.89, "HSE06+rVV10": 7.85, "rev-vdW-DF2": 7.71, "RPBE": 7.87}]}, {"quantity": "the atom's binding energy in the deepest minimum that was found at the opening with the sheet's atoms in their places, from the free atom (positive where it binds), in eV", "methods_and_checks": ["Plane-wave PAW DFT in our DFT code, on a neutral, free-standing sheet. r²SCAN+rVV10 (in TaS₂ and NbS₂, rev-vdW-DF2) relaxed the minima and paths, which the learned potential PET-MAD-S 1.6 proposed, and the other functionals are single points at its structures. The barriers are unchecked, as we found no measured one for a metal's passage through a known opening. Against related measurements, mostly on supported sheets or bulk crystals, r²SCAN+rVV10 missed two of our marks. Taking a top under the free atom's energy plus 0.3 eV as passable, it gave 4 of 5 reported outcomes (3 of them inferred with DFT's help), but not the only one that was blocked, Au at bilayer silica. For K on graphene it gave a binding 46% (0.46 eV) stronger, and a height just over 7% lower, than those on graphite, against marks of 25% and 7%. It met our marks on 6 bond lengths in graphene's holes (1.2% off on average; 4 are EXAFS fits of N-doped carbon powders) and on adatoms' sites and magnetism (5 of 6 right, but not Co's site). The search can miss a lower path or minimum. A second one, with other random starts and twice the effort, moved 5 of 58 random cases' barriers by over 0.1 eV: one down by 0.4 eV (53%), and four up by 8 to 14%. Another learned potential led DFT to a barrier over 0.1 eV lower in 2 of 27 (by 4 to 5%), and to such a deeper minimum in 1 of 28 (by 7% of its binding). Cells about twice as large moved 10 barriers by 0.05 eV on average (1.5% of their mean, but 45% of the smallest), and their binding energies by up to 7%, though the cases that depend most on the k-mesh weren't among them. In 4 cases VASP, on the same structures, differed by up to 0.02 eV in the barrier (at most 8%) and up to 0.13 eV in the binding energy (29% of that one)."], "members": [{"member": "Li", "r²SCAN+rVV10": 2.49, "HSE06+rVV10": 2.55, "rev-vdW-DF2": 2.33, "RPBE": 2.08}, {"member": "Na", "r²SCAN+rVV10": 2.25, "HSE06+rVV10": 2.25, "rev-vdW-DF2": 1.98, "RPBE": 1.73}, {"member": "Al", "r²SCAN+rVV10": 2.64, "HSE06+rVV10": 2.83, "rev-vdW-DF2": 2.25, "RPBE": 1.78}, {"member": "K", "r²SCAN+rVV10": 2.9, "HSE06+rVV10": 2.93, "rev-vdW-DF2": 2.55, "RPBE": 2.16}, {"member": "Ca", "note": "In its deepest minimum the guest has taken the site of one S, which it has pushed 3.4 Å away. That minimum still counts, as that atom keeps at least half of its bonds.", "r²SCAN+rVV10": 3.98, "HSE06+rVV10": 3.83, "rev-vdW-DF2": 3.5, "RPBE": 2.91}, {"member": "Sc", "r²SCAN+rVV10": 5.05, "HSE06+rVV10": 4.88, "rev-vdW-DF2": 4.84, "RPBE": 4.16}, {"member": "Ti", "r²SCAN+rVV10": 4.99, "HSE06+rVV10": 4.86, "rev-vdW-DF2": 5.39, "RPBE": 4.63}, {"member": "V", "r²SCAN+rVV10": 4.02, "HSE06+rVV10": 3.72, "rev-vdW-DF2": 4.35, "RPBE": 3.62}, {"member": "Cr", "r²SCAN+rVV10": 2.75, "HSE06+rVV10": 2.71, "rev-vdW-DF2": 2.81, "RPBE": 2.21}, {"member": "Mn", "r²SCAN+rVV10": 3.25, "HSE06+rVV10": 2.91, "rev-vdW-DF2": 3.25, "RPBE": 2.66}, {"member": "Fe", "r²SCAN+rVV10": 3.85, "HSE06+rVV10": 3.07, "rev-vdW-DF2": 3.94, "RPBE": 3.23}, {"member": "Co", "r²SCAN+rVV10": 3.79, "HSE06+rVV10": 3.14, "rev-vdW-DF2": 4.01, "RPBE": 3.2}, {"member": "Ni", "r²SCAN+rVV10": 4.28, "HSE06+rVV10": 3.52, "rev-vdW-DF2": 4.47, "RPBE": 3.65}, {"member": "Cu", "r²SCAN+rVV10": 3.18, "HSE06+rVV10": 2.89, "rev-vdW-DF2": 2.79, "RPBE": 2.15}, {"member": "Zn", "r²SCAN+rVV10": 0.67, "HSE06+rVV10": 0.83, "rev-vdW-DF2": 0.15, "RPBE": -0.4}, {"member": "Ga", "r²SCAN+rVV10": 2.33, "HSE06+rVV10": 2.49, "rev-vdW-DF2": 2.21, "RPBE": 1.61}, {"member": "Sr", "r²SCAN+rVV10": 4.11, "HSE06+rVV10": 4.03, "rev-vdW-DF2": 3.56, "RPBE": 2.94}, {"member": "Y", "r²SCAN+rVV10": 5.6, "HSE06+rVV10": 5.78, "rev-vdW-DF2": 5.31, "RPBE": 4.53}, {"member": "Zr", "r²SCAN+rVV10": 6.44, "HSE06+rVV10": 6.86, "rev-vdW-DF2": 6.68, "RPBE": 5.74}, {"member": "Nb", "r²SCAN+rVV10": 5.79, "HSE06+rVV10": 5.93, "rev-vdW-DF2": 6.22, "RPBE": 5.17}, {"member": "Mo", "r²SCAN+rVV10": 3.95, "HSE06+rVV10": 4.01, "rev-vdW-DF2": 4.57, "RPBE": 3.48}, {"member": "Ru", "r²SCAN+rVV10": 5.11, "HSE06+rVV10": 4.85, "rev-vdW-DF2": 5.29, "RPBE": 4.25}, {"member": "Rh", "r²SCAN+rVV10": 4.95, "HSE06+rVV10": 4.69, "rev-vdW-DF2": 5.21, "RPBE": 4.15}, {"member": "Ag", "r²SCAN+rVV10": 2.45, "HSE06+rVV10": 2.43, "rev-vdW-DF2": 2.12, "RPBE": 1.31}, {"member": "Cd", "r²SCAN+rVV10": 0.37, "HSE06+rVV10": 0.46, "rev-vdW-DF2": -0.11, "RPBE": -0.73}, {"member": "Sn", "r²SCAN+rVV10": 3.13, "HSE06+rVV10": 3.44, "rev-vdW-DF2": 3.03, "RPBE": 2.2}, {"member": "Sb", "r²SCAN+rVV10": 3.13, "HSE06+rVV10": 3.57, "rev-vdW-DF2": 3.23, "RPBE": 2.21}, {"member": "Cs", "r²SCAN+rVV10": 2.97, "HSE06+rVV10": 2.98, "rev-vdW-DF2": 2.66, "RPBE": 2.15}, {"member": "Hf", "r²SCAN+rVV10": 6.57, "HSE06+rVV10": 6.73, "rev-vdW-DF2": 6.33, "RPBE": 5.46}, {"member": "Ta", "r²SCAN+rVV10": 6.71, "HSE06+rVV10": 6.78, "rev-vdW-DF2": 6.64, "RPBE": 5.7}, {"member": "W", "r²SCAN+rVV10": 5.37, "HSE06+rVV10": 5.42, "rev-vdW-DF2": 5.9, "RPBE": 4.67}, {"member": "Re", "r²SCAN+rVV10": 4.86, "HSE06+rVV10": 4.72, "rev-vdW-DF2": 4.8, "RPBE": 3.79}, {"member": "Ir", "r²SCAN+rVV10": 5.79, "HSE06+rVV10": 5.7, "rev-vdW-DF2": 5.98, "RPBE": 4.75}, {"member": "Au", "r²SCAN+rVV10": 3.16, "HSE06+rVV10": 3.11, "rev-vdW-DF2": 2.83, "RPBE": 1.81}, {"member": "Pb", "r²SCAN+rVV10": 3.0, "HSE06+rVV10": 3.32, "rev-vdW-DF2": 2.93, "RPBE": 2.05}, {"member": "Bi", "r²SCAN+rVV10": 2.75, "HSE06+rVV10": 3.26, "rev-vdW-DF2": 2.93, "RPBE": 1.87}], "agreement": {"margin": 0.1, "all methods": {"on_each_member's_sign": {"agree": 34, "disagree": 2}, "on_each_pair's_order": {"agree": 519, "disagree": 51, "too_close_to_tell": 60}}, "HSE06+rVV10 against r²SCAN+rVV10": {"on_each_member's_sign": {"agree": 36, "disagree": 0}, "on_each_pair's_order": {"agree": 560, "disagree": 24, "too_close_to_tell": 46}, "mean_difference": -0.0319, "mean_absolute_difference_as_percent_of_the_mean_size": 5.7, "mean_absolute_difference_in_changes_between_members_as_percent_of_their_mean_size": 19.0}, "rev-vdW-DF2 against r²SCAN+rVV10": {"on_each_member's_sign": {"agree": 35}, "on_each_pair's_order": {"agree": 570, "disagree": 13, "too_close_to_tell": 47}, "mean_difference": -0.0472, "mean_absolute_difference_as_percent_of_the_mean_size": 7.0, "mean_absolute_difference_in_changes_between_members_as_percent_of_their_mean_size": 21.0}, "RPBE against r²SCAN+rVV10": {"on_each_member's_sign": {"agree": 34, "disagree": 2}, "on_each_pair's_order": {"agree": 558, "disagree": 18, "too_close_to_tell": 54}, "mean_difference": -0.826, "mean_absolute_difference_as_percent_of_the_mean_size": 21.5, "mean_absolute_difference_in_changes_between_members_as_percent_of_their_mean_size": 16.8}}}]}